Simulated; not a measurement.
{"formula": "RaHfSi3O9", "space_group": "P-6c2", "property": "relaxed structure and formation energy", "method": {"name": "r²SCAN", "program": "dft", "known_error": "On oxides and halides in our tests, it missed measured formation enthalpies by 0.07 eV per atom and volumes by 1% on average."}, "notes": ["A learned potential took the relaxation's first steps, and DFT finished it. No distortion of lower symmetry was looked for, except any that an order of spins or orbitals brings, so the crystal may be unstable against one.", "The values with spin–orbit coupling rest on a further run, with no atom moved. All the others leave it out.", "The hull is built from a list of measured and predicted phases of these elements, in the same method. Most of those were relaxed by a learned potential and then loosely by DFT, which in a few left the potential's cell as it was.", "In our tests the cohesive energies of 22 transition metals missed by 0.4 eV per atom on average, and a compound carries its elements' errors in proportion.", "A label such as O1 counts that element's sites, in the structure's order.", "The formation energy is relative to bcc Ra, hcp Hf, diamond Si and O₂ molecules.", "Our list of phases has no other structure of this formula, so none was compared.", "Nearly all the compounds of Ra from which the hull is built are copies of like elements' compounds, so a missing competing phase is likelier than usual.", "Radium has no stable isotope, so this crystal is radioactive.", "The gap in r²SCAN is typically 20 to 30% too narrow, by our tests."], "structure": {"cell": {"a": 6.842, "c": 10.029}, "sites": [["Ra", "2a", 0, 0, 0], ["Hf", "2c", "1/3", "2/3", 0], ["Si", "6k", 0.4494, 0.0534, 0.25], ["O", "6k", 0.421, 0.2788, 0.25], ["O", "12l", 0.0864, 0.4149, 0.117]], "relaxed_in": "r²SCAN", "before_relaxation": {"source": "a guess, made by putting other elements into another crystal's structure, with its cell estimated from like compounds, by learned potentials and a fit to DFT's volumes", "space_group": "P-6c2", "cell": {"a": 6.854, "c": 10.094}, "sites": [["Ra", "2a", 0, 0, 0], ["Hf", "2c", "1/3", "2/3", 0], ["Si", "6k", 0.4493, 0.0527, 0.25], ["O", "6k", 0.4216, 0.2788, 0.25], ["O", "12l", 0.0865, 0.4167, 0.1172]]}}, "values": {"formation_energy_eV_per_atom": -3.3, "energy_above_hull_meV_per_atom": 0, "cohesive_energy_eV_per_atom": 6.69, "band_gap_eV": 5.16, "gap_is_direct": false, "least_direct_gap_eV": 5.33, "density_g_per_cm3": 5.17, "volume_Å3_per_atom": 14.52, "magnetic_order": "none", "formation_energy_with_spin_orbit_eV_per_atom": -3.298, "band_gap_with_spin_orbit_eV": 5.17, "least_direct_gap_with_spin_orbit_eV": 5.33, "dimensions_of_bonding": 3, "is_polar": false, "nearest_neighbours_Å": {"Si–O": 1.61, "Hf–O": 2.07, "Ra–O": 2.85}, "neighbours": {"Ra": "12 O (6 at 2.85 and 6 at 3.57 Å)", "Hf": "6 O at 2.07 Å [HfO₆ octahedron]", "Si": "4 O (2 at 1.61, 1 at 1.64 and 1 at 1.65 Å) [SiO₄ tetrahedron]", "O1": "2 Si at 1.64 and 1.65 Å (133° apart) and 2 Ra at 3.57 Å", "O2": "1 Si at 1.61 Å, 1 Hf at 2.07 Å (Si–O–Hf 138°) and 1 Ra at 2.85 Å"}, "shortest_distances_of_other_pairs_Å": {"Si–Si": 3.02, "Hf–Si": 3.44, "Ra–Si": 3.84, "Ra–Hf": 3.95}, "lowest_mixture_of_other_formulas": [{"formula": "RaSi2O5", "space_group": "Pnma", "share_of_atoms": 0.571, "formation_energy_eV_per_atom": -3.146, "structure_is_by_analogy": true}, {"formula": "HfSiO4", "space_group": "I4_1/amd", "share_of_atoms": 0.429, "formation_energy_eV_per_atom": -3.451, "structure_is_from": "the Materials Project"}], "energy_above_that_mixture_meV_per_atom": -23}, "notes_on_the_results": {"notes": ["Through its 12 O, Ra shares faces with 2 Ra, edges with 3 Hf and 6 Si, and corners with 6 Si. Through its 6 O, Hf shares edges with 3 Ra, and corners with 6 Si. Through its 4 O, Si shares edges with 2 Ra, and corners with 2 Ra, 2 Hf and 2 Si (Si–O–Si 133°).", "The relaxed crystal is itself among the listed phases, one built by analogy with a form of BaHfSi₃O₉.", "No moments survive from a start with parallel spins.", "The band gap is indirect, from K to Γ. The least direct gap lies at Γ."]}, "run_times": {"relaxation_and_ground_state": ["The learned potential PET-MAD, first guess at the structure, which DFT may not use (28 atoms): 15 s on 4 vCPUs (AMD EPYC).", "r²SCAN single point, 3 runs (28 atoms): from 83 s (18 k-points) to 2.0 min (48 k-points, spin-polarised) on 4 vCPUs (Intel Xeon), summing to 5.0 min.", "r²SCAN relaxation (28 atoms, 48 k-points, 6 steps): 47 s on 16 vCPUs (Intel Xeon).", "r²SCAN single point with band energies (28 atoms, 48 k-points, bands at 22 k-points): 22 s on 16 vCPUs (Intel Xeon).", "r²SCAN single point with band energies (28 atoms, 48 k-points, bands at 12 k-points): 59 s on 4 vCPUs (Intel Xeon).", "r²SCAN+SOC single point with band energies (28 atoms, 18 k-points, bands at 9 k-points): 2.1 min on 16 vCPUs (Intel Xeon).", "Together these used 77 vCPU-minutes."]}}